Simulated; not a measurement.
{"formula": "LaFeCuSi2", "space_group": "I-4m2", "property": "electric field gradients and quadrupole couplings", "method": {"name": "r²SCAN", "program": "dft", "known_error": "In our tests on 74 crystals, none a known magnet or with a U, 83 quadrupole couplings lay typically 10% from the measured ones, but small ones can be far off, and in four salts with nearly degenerate d orbitals Fe's Mössbauer splittings were mostly 1.6 to 3 times too large."}, "notes": ["The gradients are for atoms at rest. Vzz is the tensor's principal value of largest size. A coupling is the size of eQVzz/h, for the isotope's tabulated quadrupole moment Q (Stone, IAEA, INDC(NDS)-0833, 2021).", "The gradients are those of the magnetic state, whose order, uneven filling of the orbitals or slight distortion can give a site a gradient or an asymmetry that the structure's symmetry forbids. Where it makes a site's atoms differ, the largest is given. An NQR line leaves out the hyperfine field of that order, which would split it.", "The remaining notes are on the crystal's structure and ground state.", "r²SCAN puts the magnetic metals Cr, Fe and Co too low in energy beside many of their compounds, so one that has been made can seem unstable, most of all where that element is among its competing phases.", "r²SCAN can give a metal moments that are too large, or that the real one lacks, and can choose the wrong order."], "caution": "Some of these results are doubtful; see the notes after them.", "values": {"sites": {"La": {"Vzz_1e21_V_per_m2": -1.35, "asymmetry": 0.37, "isotope": "139La", "quadrupole_coupling_size_MHz": 6.75, "highest_NQR_line_MHz": 1.43}, "Fe": {"Vzz_1e21_V_per_m2": 1.24, "asymmetry": 0.83}, "Cu": {"Vzz_1e21_V_per_m2": 0.09, "asymmetry": 0.91, "Vzz_axis": "along c", "isotope": "63Cu", "quadrupole_coupling_size_MHz": 0.485, "highest_NQR_line_MHz": 0.274}, "Si": {"Vzz_1e21_V_per_m2": 3.24, "asymmetry": 0.64}}}, "structure": {"cell": {"a": 4.152, "c": 9.943}, "sites": [["La", "2a", 0, 0, 0], ["Fe", "2c", 0, 0.5, 0.25], ["Cu", "2d", 0, 0.5, 0.75], ["Si", "4e", 0, 0, 0.3712]], "relaxed_in": "r²SCAN", "starting_structure": "a calculated one from the Open Quantum Materials Database"}, "ground_state": {"method": "r²SCAN", "program": "dft", "energy_above_hull_meV_per_atom": 51, "magnetic_order": "antiferromagnetic"}, "notes_on_the_results": {"notes": ["At Cu, a coarser mesh of k-points changes the gradient by 12%.", "By Löwdin's projections, Cu's d orbitals hold 9.67 electrons, and dxy + dx²−y² − (dxz + dyz)/2 − dz² is −0.01, with z along the axis of Vzz. These counts move charge from anions to cations, so they compare only between sites with like neighbours, and to about 0.03 electron. A positive imbalance makes Vzz more positive, but uneven p orbitals, which aren't counted, often outweigh it.", "At La, Fe and Si, a coarser mesh of k-points may change the gradient by up to a quarter, or by 0.04 × 10²¹ V/m² where it is small.", "Where the asymmetry is near 1, Vzz's sign and axis say little."]}, "run_times": {"this_property": ["r²SCAN single point with electric field gradients, 2 runs (10 atoms, spin-polarised): 2.0 min (11×11×11 k-mesh) and 2.2 min (2,352 k-points) on 16 vCPUs.", "r²SCAN single point (10 atoms, 576 k-points, spin-polarised): 63 s on 16 vCPUs (AMD EPYC).", "Together these used 84 vCPU-minutes."]}}